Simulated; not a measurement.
{"formula": "Ba3Ir2H12", "space_group": "P-3m1", "property": "lattice thermal conductivity", "of": {"temperature_K": 300}, "method": {"name": "the phonons' Boltzmann equation with three-phonon, four-phonon and isotope scattering, and wave-like tunnelling between branches, on forces from r²SCAN", "program": "The DFT code, phono3py 4.13 and FourPhonon 1.3, with our own scripts for the force constants", "known_error": "In our tests near 300 K, some in PBEsol, crystals that were too anharmonic for this method or had imaginary modes came out at 0.3 to 4 times the measured value."}, "notes": ["The crystal is taken as perfectly ordered, and any mixing of its elements on one kind of site, as in a solid solution, would usually lower the conductivity, and greatly if their masses differ widely.", "An element's sites are numbered in the order in which the structure lists them.", "Wavevectors q are in the reciprocal axes of the conventional cell.", "The values leave out spin–orbit coupling.", "The remaining notes are on the crystal's structure and ground state.", "The gap in r²SCAN is typically 20 to 30% too narrow, by our tests.", "With spin–orbit coupling a gap in r²SCAN is usually too narrow, so it needn't be nearer the real one than the gap without."], "caution": "Some of these results are doubtful; see the notes after them.", "structure": {"cell": {"a": 5.48, "c": 8.887}, "sites": [["Ba", "1a", 0, 0, 0], ["Ba", "2d", "1/3", "2/3", 0.3592], ["Ir", "2d", "1/3", "2/3", 0.7596], ["H", "6i", 0.1867, 0.8133, 0.6528], ["H", "6i", 0.4733, 0.5267, 0.8716]], "relaxed_in": "r²SCAN", "starting_structure": "a calculated one from the Materials Project"}, "values": {"conductivity_W_per_m_K": null}, "ground_state": {"method": "r²SCAN", "program": "dft", "energy_above_hull_meV_per_atom": 0, "magnetic_order": "none"}, "notes_on_the_results": {"notes": ["The conductivity isn't settled, since the calculation gives its phonons a mean width of 8.1% of their frequencies, which is too wide for the method, whose limit is 8%. That width may be the method's error, since the crystal has stiff bonds, with phonons up to 2051 cm⁻¹, and where such bonds swing, as in a molecular ion, this method can overstate four-phonon scattering. Without four-phonon scattering, whose calculated rates are unsure once they are so high, the mean width would be 2.3%. The fitted force constants give no imaginary phonon.", "The solution itself came to 1.51 W/(m K), as a mean over directions. That and the figures below may be far off, and count as no values. In our tests, crystals that were too anharmonic mostly came out at 0.4 to 0.9 times their measured conductivities, but CuI at 4 times. The force constants were fitted to the forces in 82 randomly displaced supercells, with Born charges found by perturbation theory with r²SCAN.", "By direction, the solution came to 1.55 W/(m K) in the plane of a and b, and 1.41 along c.", "The heat capacity is 1.46 MJ/(m³ K). In displacements as large as classical thermal motion's, the cubic forces are 19% of the harmonic ones. The strongest bonds set that figure, which says little of a loosely held atom. Over all the modes, most of which carry little heat, the phonons' widths are on average 8.1% of their frequencies, and would be 2.3% without four-phonon scattering. Four-phonon collisions make 16% of the scattering of those that carry the heat.", "Half of the heat is carried by phonons below 44 cm⁻¹, and nine tenths below 127, in a spectrum that reaches 2051 and whose widest gap runs from 945 to 1632. Half is carried by free paths of over 9.4 nm, in modes that hold 2.8% of the heat capacity. Half is carried by phonons that are faster than 1.5 km/s, and half by those that live longer than 7.0 ps. These medians follow whichever modes still carry the heat, so more scattering can raise them.", "By frequency, in steps of 20 cm⁻¹ from zero, the shares of the heat are 9, 34, 24, 15, 3, 4 and 7%, with 3% above 140. By branch, counted from the lowest at each wavevector, the first 6 carry 10, 23, 19, 9, 7 and 4%, and the other 45 together 27%.", "These are the 8 modes with the largest shares of the heat on this mesh of 405 wavevectors, each with its number of equivalent wavevectors, its frequency, speed and lifetime, and their joint share: branch 3 at q = (1/9, 0, 0), ×6, 25 cm⁻¹, 3.2 km/s, 15 ps, 5.4%; branch 3 at q = (0, 1/9, 1/5), ×6, 35 cm⁻¹, 3.0 km/s, 11 ps, 3.2%; branch 3 at q = (0, 0, 1/5), ×2, 23 cm⁻¹, 2.9 km/s, 24 ps, 2.7%; branch 2 at q = (1/9, 0, 0), ×6, 13 cm⁻¹, 1.8 km/s, 24 ps, 2.6%; branch 2 at q = (1/9, 0, 1/5), ×6, 21 cm⁻¹, 1.8 km/s, 25 ps, 2.6%; branch 2 at q = (1/9, 1/9, 0), ×6, 26 cm⁻¹, 1.9 km/s, 26 ps, 2.5%; branch 2 at q = (0, 1/9, 1/5), ×6, 18 cm⁻¹, 1.7 km/s, 22 ps, 2.2%; branch 3 at q = (1/9, 1/9, 0), ×6, 41 cm⁻¹, 2.4 km/s, 12 ps, 1.9%. The modes nearest Γ also stand for the longer waves that the mesh misses, so their shares, and those of the lowest frequencies, depend on the mesh. The four-phonon rates are sampled at random, so the lifetime and share of a mode that is scattered mostly that way can be far off.", "It would be 22% higher without four-phonon scattering, the same with one isotope of each element, and 1% lower by relaxation times, which treat every collision as resisting the flow. Tunnelling between modes gives 14% of it, or 0.22 W/(m K), which is left out of the shares of the heat above. Our own correction for the longest sound waves, which phono3py's mesh samples poorly, gives 9% of the conductivity. In grains of 100 nm, whose walls scatter every phonon, it is 1.30 W/(m K), or 86% as much. That includes 0.22 W/(m K) of tunnelling, which was calculated again with the walls' scattering added to the modes' widths. Of the heat in those grains, tunnelling aside, half is carried below 47 cm⁻¹ and nine tenths below 129, and the lowest three branches carry 47%. With tunnelling, the conductivity within such a grain is 1.35 W/(m K) along a, 1.35 along b and 1.20 along c. Tunnelling isn't calculated again for the mean values without four-phonon scattering and with one isotope of each element, but is held at 0.22 W/(m K).", "By the fitted force constants, the lowest optical mode at Γ is 47 cm⁻¹, moving the atoms mostly perpendicular to c, with 65% of its kinetic energy on Ir and 33% on Ba (33% on Ba2); and the lowest mode of the waves that double the cell, at A, is 26 cm⁻¹, moving the atoms mostly perpendicular to c, with 56% of its kinetic energy on Ir and 42% on Ba (42% on Ba2). Under 40 cm⁻¹ the fit can be off by tens of cm⁻¹, and can hide a weak instability. A mode can be low because its atoms are heavy, so these shares needn't show which atom is held most loosely.", "At 300 K its phonons are strongly damped. Heat then also shifts their frequencies, which is left out, and can change the value by a third or more. The widths and the four-phonon share may be too high, and the conductivity too low, since the crystal has stiff bonds, with phonons up to 2051 cm⁻¹, and where such bonds swing, as in a molecular ion, this method can overstate four-phonon scattering. Hydrogen's zero-point motion is large, and its effect on the force constants is left out. In our test, r²SCAN gave LiH 1.5 times its measured conductivity, and NaH 3 times a pressed pellet's.", "A separate calculation of its harmonic spectrum, by frozen waves, found no imaginary mode at its own wavevectors."]}, "run_times": {"this_property": ["Drawing of randomly displaced supercells: 2 s on 4 vCPUs (Intel Xeon).", "r²SCAN single point, 86 runs: from 6 s (51 atoms, 2×2×2 k-mesh) to 23 s (85 atoms, 18 k-points) on 16 vCPUs (AMD EPYC), summing to 14 min.", "r²SCAN DFPT permittivity and Born charges with their ground state (17 atoms, 75 k-points, further k-points of its own for the field's response): 11 s on 16 vCPUs (AMD EPYC).", "phono3py and FourPhonon, phonon Boltzmann transport with three-phonon scattering and randomly sampled four-phonon processes, after a fit of force constants to given forces (17 atoms, 405 three-phonon q-points): 2.6 min on 16 vCPUs (Intel Xeon).", "Together these used 4.4 vCPU-hours."]}}